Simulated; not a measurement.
{"defect": "a vacancy of N", "place": "3.9 Å into the Al₀.₂₅Ga₀.₇₅N from interface 1, the metal face, (0001), of Al₀.₂₅Ga₀.₇₅N under Si₃N₄", "stack": "Si₃N₄ on the polar faces of Al₀.₂₅Ga₀.₇₅N", "series": ["the N vacancy in a stack of Si₃N₄ on the polar faces of Al₀.₂₅Ga₀.₇₅N, by its depth at interface 1, the metal face, (0001), of Al₀.₂₅Ga₀.₇₅N under Si₃N₄"], "model": "The clean cell has 292 atoms and is 11.5 × 11.5 Å in the plane. It repeats 12 Å of Al₀.₂₅Ga₀.₇₅N and 11 Å of amorphous Si₃N₄, with no vacuum. In the plane the Al₀.₂₅Ga₀.₇₅N has r²SCAN's lattice constant of GaN (a = 3.184 Å). About a quarter of each plane's cations are Al, at random, but its band edges are an ordered alloy's. The film is one small network of about 3.0 g/cm³, which stands in for the glass. 10% of its atoms are H, which its band edges and permittivity leave out. Interface 1 has ten Ga–N and three Al–N bonds to the film. Interface 2 has seven N–Si bonds to the film, with three threefold N atoms left unbonded to it. Both faces' bonding was chosen by counting electrons, to fill every bond and to offset the crystal's polarisation. In r²SCAN the highest filled level, which lies mostly on N in the film, is 0.5 eV over the channel's valence edge. The cell has one twofold N atom, five fourfold N atoms and one fivefold Si atom. The cell has the bonds of a model of Si₃N₄ on the polar faces of GaN. That is one of 48 networks that were annealed by switching bonds under a model of springs, with 21 H atoms on chosen sorts of site. The learned potential PET-MAD relaxed the lowest, and r²SCAN chose among eight for a low energy, a clean gap, a small field in the channel and a usual density. The cell was aged until 47 anneals and pushes with PET-MAD proposed nothing that r²SCAN put 0.01 eV lower. r²SCAN then relaxed its atoms and its period. A real interface has many local structures, and this is only one.", "method": "Plane-wave PAW DFT in our DFT code, with waves that fade out about a cutoff of 510 eV and end at 561, the one k-point (¼, ¼, ¼) and 0.01 eV of Gaussian smearing. The meta-GGA r²SCAN and the screened hybrid HSE06 each relaxed all the atoms, at a fixed lattice. The learned potential PET-MAD, which knows no charge, relaxed 86 starts near this site and proposed 32 forms. Rough neutral single points, and then the relaxed states' orbitals, suggested which charges could be stable with the Fermi level between about 0.0 and 4.0 eV on HSE06's scale below. No charge past ±4 was tried, nor past ±2 in a cell that differs from the clean one only by an O atom or an added H. r²SCAN relaxed the likeliest forms, and some that were built by rule, with the charge +3, +2, +1, 0, −1, −2, −3 or −4. In each charge that it held, it also relaxed any new form among the lowest two that another learned potential found from those forms and 32 or more distortions. That search had two rounds, whose starts and forms are counted together, repeats included. The second had more and other distortions, and handed up to twice as many forms to r²SCAN. HSE06 relaxed the lowest of them and further starts, with the charge +3, +2, +1, 0, −1 or −2. Each charge's lowest state was then solved again, in every functional, with a free spin and a search for lower electronic states. A charge counts only if it stays at the defect. Its periodic images are removed by this study's own solution of Komsa and Pasquarello's model, with a Gaussian charge and a fitted dipole between layers of calculated permittivity, lined up at the far atoms. As a check, HSE06 relaxed each state again in a cell of twice the area, without that search. A layer's band edges are calculated apart, in the same functional on a k-mesh, and lined up by the potential at its inner atoms. They are the bulk material's, and lack a thin layer's confinement, though a monolayer's are those of the lone sheet. A crystal's have r²SCAN's shift from spin–orbit coupling, which nothing else has, and a glass's lie in the tails of its bands. No energy has vibrations or temperature.", "known_errors": "Against 10 measured levels of dangling bonds at Si and SiC under SiO₂, HSE06 was 0.58 eV off on average (28% of the gap). That failed our check, as it did no better between like cases than predicting no change. On Si its +1/0 levels were on average 0.31 eV too low (28%), and its 0/−1 levels 0.13 eV too high (12%). On SiC those of a C adatom over a second-layer C, which may not be the measured centre, were 2.01 eV too high (62%). On the hollow site, which was tried afterwards, its +1/0 level was 0.43 eV too low (13%), and its 0/−1 level 0.92 eV too high (28%). Against 46 measured levels of main-group defects in bulk crystals, placed in the middle of such stacks' channels, HSE06 gave a value for 43, and was 0.13 eV off on average (7% of the gap). That missed our marks, but beat predicting no change between like cases. Against 24 measured levels of transition metals placed likewise, HSE06 was 0.18 eV off on average (13% of the gap). That passed our check. Against 9 measured levels in insulators, which are less surely assigned, HSE06 gave a value for 7, and was 0.54 eV off on average (8% of the insulator's calculated gap), mostly too low. That missed our marks, but beat predicting no change between like cases. Against 36 measured valence offsets at insulators, HSE06 was 0.73 eV off on average (36% of their size), mostly too low. That missed our marks, but beat predicting no change between like cases. HSE06's isotropic hyperfine couplings were a median of 22% from 9 measured ones. That missed our marks, but beat predicting no change between like cases. This stack's HSE06 barrier for holes from Al₀.₂₅Ga₀.₇₅N into amorphous Si₃N₄, at its (0001) face, is 0.83 eV (19% of the latter layer's calculated gap) under one laboratory's measurement. This stack's HSE06 barrier for electrons from Al₀.₂₅Ga₀.₇₅N into amorphous Si₃N₄, at its (0001) face, is 0.70 eV (94%) over one laboratory's measurement. At the nitride's K centre (a dangling bond on Si with three N behind it), HSE06 had the neutral's spin on that Si, as measured, at 6 of 6 sites, and the measured negative U at 2 of 6 sites (with no value at 1). The mean of its two levels was 1.22 eV too low (27% of the gap). This is no independent check. A 4×4 k-mesh moved r²SCAN's formation energies of seven defects by up to 0.03 eV (about 1%) in a stack on Si that is 12 Å wide, and a Si vacancy's by 0.18 eV (about 5%) in one of 11 Å. The search for forms had one round unless the method says two, and it can miss a lower one, above all in a glass. After one round, a harder search put some charge over 0.1 eV lower in r²SCAN in 18 of 70 random defects, by 0.55 eV on average (19% of those formation energies) and up to 1.3. After two, a third round did so in 8 of 50 others, by 0.47 eV on average (23% of those formation energies) and up to 1.0. A state with fewer than two unpaired electrons had our DFT code's light search for lower electronic states, and its standard one lowered none of 180 such states. In 139 defects, VASP's r²SCAN levels on the same structures differed by 0.02 eV on average (0.8% of the first layer's HSE06 gap).", "notes": ["In HSE06 the valence band of amorphous Si₃N₄ reaches into the gap of Al₀.₂₅Ga₀.₇₅N, to 0.79 eV, so a level or a Fermi level under that lies in that band."], "conventions": "Edges, levels and orbitals count from each functional's own valence edge of Al₀.₂₅Ga₀.₇₅N, where that layer comes nearest to the defect. A formation energy has the Fermi level there, and exchanges atoms with N₂ molecules. Atoms keep their numbers in the clean stack. The near atoms' places count from the defect's centre, with z across the layers. Each is at its periodic image nearest that, so a bond may cross the cell's edge. An IAO charge is an atom's charge in our DFT code's intrinsic atomic orbitals. A distortion includes any shift of whole layers against each other, which so small a cell can exaggerate.", "the_site_in_the_clean_stack_in_HSE06": {"atoms": [{"atom": "N104", "bonds_angstrom": ["Ga 1.942", "Ga 1.948", "Ga 1.952", "Ga 1.974"], "bond_angles_degrees": [105.5, 106.0, 110.3, 111.2, 111.5, 112.2], "iao_charge": -0.85}], "distances_between_its_neighbours_angstrom": [3.1, 3.11, 3.22, 3.22, 3.24, 3.25]}, "band_edges_eV": {"HSE06": {"Al₀.₂₅Ga₀.₇₅N": {"valence": 0.0, "conduction": 3.72}, "amorphous Si₃N₄": {"valence": 0.79, "conduction": 5.24}}, "HISS": {"Al₀.₂₅Ga₀.₇₅N": {"valence": 0.0, "conduction": 4.6}, "amorphous Si₃N₄": {"valence": 0.72, "conduction": 6.0}}, "TASK": {"Al₀.₂₅Ga₀.₇₅N": {"valence": 0.0, "conduction": 3.68}, "amorphous Si₃N₄": {"valence": 0.89, "conduction": 5.4}}, "r²SCAN": {"Al₀.₂₅Ga₀.₇₅N": {"valence": 0.0, "conduction": 2.9}, "amorphous Si₃N₄": {"valence": 0.85, "conduction": 4.4}}, "G₀W₀ from HSE06, in the bulk crystal, on HSE06's scale, with no like correction to the defect's levels": {"known_error": "G₀W₀'s edges aren't shown to be better than the hybrids'. It has no vertex terms or vibrations, its gap of Si is 1.41 eV, or 26% over the 1.12 measured at room temperature, and a start from r²SCAN made seven crystals' gaps 6 to 15% narrower.", "Al₀.₂₅Ga₀.₇₅N": {"valence": -0.83, "conduction": 3.66}}}, "lowest held charges as the Fermi level rises through the gap of Al₀.₂₅Ga₀.₇₅N": {"HSE06": ["+3", "+1", "0", "−1"], "HISS": ["+3", "+1", "0", "−1"], "TASK": ["+3", "+1", "0", "−1"], "r²SCAN": ["+3", "+1", "0", "−1"]}, "charge_transition_levels": [{"charges": "+3/+2", "eV": {"HSE06": 0.69, "HISS": 1.1, "TASK": 0.19, "r²SCAN": 0.09}, "against Al₀.₂₅Ga₀.₇₅N": {"in the gap": ["HSE06", "HISS", "TASK", "r²SCAN"]}, "in_HSE06": {"both_charges_can_be_the_lowest": false, "mass_weighted_distortion_angstrom_root_u": 4.1, "from the edges of Al₀.₂₅Ga₀.₇₅N, eV": {"over_valence": 0.69, "under_conduction": 3.03}, "from the edges of amorphous Si₃N₄, eV": {"over_valence": -0.11, "under_conduction": 4.55}, "at the fixed atoms of charge +3": {"vertical_level_eV": 1.68, "relaxation_energy_eV": 0.99}, "eV in a cell of twice the area": 0.66}}, {"charges": "+3/+1", "eV": {"HSE06": 0.64, "HISS": 1.06, "TASK": 0.11, "r²SCAN": 0.08}, "against Al₀.₂₅Ga₀.₇₅N": {"in the gap": ["HSE06", "HISS", "TASK", "r²SCAN"]}, "in_HSE06": {"both_charges_can_be_the_lowest": true, "mass_weighted_distortion_angstrom_root_u": 7.7, "from the edges of Al₀.₂₅Ga₀.₇₅N, eV": {"over_valence": 0.64, "under_conduction": 3.08}, "from the edges of amorphous Si₃N₄, eV": {"over_valence": -0.16, "under_conduction": 4.6}, "eV in a cell of twice the area": 0.62}}, {"charges": "+2/+1", "eV": {"HSE06": 0.59, "HISS": 1.02, "TASK": 0.02, "r²SCAN": 0.06}, "against Al₀.₂₅Ga₀.₇₅N": {"in the gap": ["HSE06", "HISS", "TASK", "r²SCAN"]}, "in_HSE06": {"both_charges_can_be_the_lowest": false, "mass_weighted_distortion_angstrom_root_u": 3.6, "from the edges of Al₀.₂₅Ga₀.₇₅N, eV": {"over_valence": 0.59, "under_conduction": 3.14}, "from the edges of amorphous Si₃N₄, eV": {"over_valence": -0.21, "under_conduction": 4.65}, "at the fixed atoms of charge +2": {"vertical_level_eV": 1.56, "relaxation_energy_eV": 0.97}, "eV in a cell of twice the area": 0.57}}, {"charges": "+1/0", "eV": {"HSE06": 3.02, "HISS": 3.55, "TASK": 2.58, "r²SCAN": 2.35}, "against Al₀.₂₅Ga₀.₇₅N": {"in the gap": ["HSE06", "HISS", "TASK", "r²SCAN"]}, "in_HSE06": {"both_charges_can_be_the_lowest": true, "mass_weighted_distortion_angstrom_root_u": 2.6, "from the edges of Al₀.₂₅Ga₀.₇₅N, eV": {"over_valence": 3.02, "under_conduction": 0.7}, "from the edges of amorphous Si₃N₄, eV": {"over_valence": 2.22, "under_conduction": 2.22}, "at the fixed atoms of charge +1": {"vertical_level_eV": 3.7, "relaxation_energy_eV": 0.68}, "at the fixed atoms of charge 0": {"vertical_level_eV": 2.3, "relaxation_energy_eV": 0.71}, "eV in a cell of twice the area": 3.03}}, {"charges": "0/−1", "eV": {"HSE06": 3.28, "HISS": 3.84, "TASK": 2.87, "r²SCAN": 2.69}, "against Al₀.₂₅Ga₀.₇₅N": {"in the gap": ["HSE06", "HISS", "TASK", "r²SCAN"]}, "in_HSE06": {"both_charges_can_be_the_lowest": true, "mass_weighted_distortion_angstrom_root_u": 3.5, "from the edges of Al₀.₂₅Ga₀.₇₅N, eV": {"over_valence": 3.28, "under_conduction": 0.44}, "from the edges of amorphous Si₃N₄, eV": {"over_valence": 2.49, "under_conduction": 1.96}, "at the fixed atoms of charge 0": {"vertical_level_eV": 4.05, "relaxation_energy_eV": 0.77}, "at the fixed atoms of charge −1": {"vertical_level_eV": 2.48, "relaxation_energy_eV": 0.8}, "eV in a cell of twice the area": 3.29}}], "U = E(q+1) + E(q−1) − 2E(q), in eV, by q": {"+2": {"HSE06": -0.1, "HISS": -0.08, "TASK": -0.18, "r²SCAN": -0.03}, "+1": {"HSE06": 2.43, "HISS": 2.53, "TASK": 2.56, "r²SCAN": 2.29}, "0": {"HSE06": 0.26, "HISS": 0.28, "TASK": 0.29, "r²SCAN": 0.34}}, "charge_states": [{"charge": "+3", "formation_energy_eV": {"HSE06": -0.46, "HISS": -1.35, "r²SCAN": 1.42}, "in_HSE06": {"net_spin_moment_mu_B": 0, "atoms": [{"atom": "Ga89", "bonds_angstrom": {"N75": 1.866, "N73": 1.871, "N63": 1.877}, "bond_angles_degrees": [118.1, 120.2, 120.4], "iao_charge": 0.88, "iao_charge_in_the_clean_stack": 0.85}, {"atom": "Ga108", "bonds_angstrom": {"N96": 1.855, "N123": 1.857, "N103": 1.87}, "bond_angles_degrees": [116.1, 117.6, 121.2], "iao_charge": 0.88, "iao_charge_in_the_clean_stack": 0.85}, {"atom": "Ga118", "bonds_angstrom": {"N133": 1.845, "N102": 1.858, "N101": 1.864}, "bond_angles_degrees": [114.7, 117.0, 122.7], "iao_charge": 0.89, "iao_charge_in_the_clean_stack": 0.85}, {"atom": "Ga120", "bonds_angstrom": {"N97": 1.88, "N105": 1.881, "N135": 1.894}, "bond_angles_degrees": [115.5, 120.7, 121.6], "iao_charge": 0.89, "iao_charge_in_the_clean_stack": 0.85}], "distances_across_the_defect_angstrom": {"Ga89–Ga108": 3.8, "Ga89–Ga118": 3.81, "Ga108–Ga118": 3.93, "Ga108–Ga120": 3.97, "Ga118–Ga120": 4.01, "Ga89–Ga120": 4.13}, "largest_move_of_a_host_atom_angstrom": {"within 5 Å": 0.51, "beyond": 0.09}, "localised_orbitals": [{"eV": 1.55, "spin": "both", "filling": 0.0, "share_on_the_near_atoms": 0.86, "largest_shares": {"Ga108": 0.15, "Ga118": 0.15, "Ga120": 0.12, "Ga89": 0.11}}, {"eV": 3.46, "spin": "both", "filling": 0.0, "share_on_the_near_atoms": 0.43, "largest_shares": {"Ga120": 0.11, "Ga118": 0.05, "N135": 0.05, "N97": 0.03}}, {"eV": 3.69, "spin": "both", "filling": 0.0, "share_on_the_near_atoms": 0.43, "largest_shares": {"Ga120": 0.12, "Ga89": 0.05, "N135": 0.04, "N63": 0.02}}], "included_correction_for_periodic_images_eV": 0.96, "near_atoms_angstrom": {"Ga108": [1.63, -1.6, 0.65], "Ga118": [-2.2, -0.68, 0.63], "Ga89": [0.0, -0.08, -2.43], "Ga120": [0.56, 2.22, 0.96], "N133": [-1.74, -0.52, 2.41], "N123": [1.35, -1.26, 2.45], "N105": [-0.89, 2.98, 0.04], "Ga149": [0.0, 0.01, 3.13], "N75": [0.43, 1.73, -2.58], "N97": [2.21, 2.27, 0.06], "N73": [-1.8, -0.57, -2.55], "N63": [1.35, -1.38, -2.53], "N96": [3.13, -0.81, -0.11], "N103": [0.88, -3.15, -0.07], "N102": [-3.2, 0.74, -0.04], "N101": [-2.3, -2.4, -0.07], "N135": [0.46, 1.89, 2.82]}}, "change of HSE06's formation energy in a cell of twice the area, eV": 0.04}, {"charge": "+2", "formation_energy_eV": {"HSE06": 0.23, "HISS": -0.25, "r²SCAN": 1.51}, "in_HSE06": {"net_spin_moment_mu_B": 1, "atoms": [{"atom": "Ga89", "bonds_angstrom": {"N75": 1.894, "N73": 1.897, "N63": 1.904}, "bond_angles_degrees": [114.0, 116.0, 116.7], "iao_charge": 0.77, "iao_charge_in_the_clean_stack": 0.85}, {"atom": "Ga108", "bonds_angstrom": {"N123": 1.884, "N96": 1.889, "N103": 1.904}, "bond_angles_degrees": [112.2, 114.0, 116.4], "iao_charge": 0.76, "iao_charge_in_the_clean_stack": 0.85}, {"atom": "Ga118", "bonds_angstrom": {"N133": 1.869, "N102": 1.891, "N101": 1.896}, "bond_angles_degrees": [111.0, 113.6, 117.3], "iao_charge": 0.78, "iao_charge_in_the_clean_stack": 0.85}, {"atom": "Ga120", "bonds_angstrom": {"N105": 1.891, "N97": 1.892, "N135": 1.916}, "bond_angles_degrees": [115.1, 118.1, 118.9], "iao_charge": 0.83, "iao_charge_in_the_clean_stack": 0.85}], "distances_across_the_defect_angstrom": {"Ga89–Ga108": 3.37, "Ga89–Ga118": 3.4, "Ga108–Ga118": 3.55, "Ga108–Ga120": 3.67, "Ga118–Ga120": 3.72, "Ga89–Ga120": 3.76}, "largest_move_of_a_host_atom_angstrom": {"within 5 Å": 0.36, "beyond": 0.05}, "hirshfeld_spins": {"Ga108": 0.16, "Ga89": 0.15, "Ga118": 0.15, "Ga120": 0.09}, "hyperfine_couplings_MHz": [{"atom": "Ga108", "isotope": "Ga-69", "isotropic": 90.8, "principal_values": [59.8, 60.0, 152.7]}, {"atom": "Ga118", "isotope": "Ga-69", "isotropic": 72.6, "principal_values": [43.3, 43.4, 131.3]}, {"atom": "Ga89", "isotope": "Ga-69", "isotropic": 27.8, "principal_values": [-2.6, -2.4, 88.6]}, {"atom": "Ga120", "isotope": "Ga-69", "isotropic": 5.0, "principal_values": [-9.7, -9.2, 33.7]}], "localised_orbitals": [{"eV": 1.37, "spin": "down", "filling": 0.0, "share_on_the_near_atoms": 0.86, "largest_shares": {"Ga108": 0.15, "Ga89": 0.14, "Ga118": 0.14, "Ga120": 0.1}}, {"eV": 3.3, "spin": "up", "filling": 0.0, "share_on_the_near_atoms": 0.73, "largest_shares": {"Ga120": 0.27, "Ga89": 0.08, "N135": 0.07, "Ga118": 0.06}}, {"eV": 3.63, "spin": "down", "filling": 0.0, "share_on_the_near_atoms": 0.6, "largest_shares": {"Ga120": 0.21, "N135": 0.07, "Ga89": 0.06, "Ga118": 0.04}}], "included_correction_for_periodic_images_eV": 0.44, "near_atoms_angstrom": {"Ga108": [1.46, -1.45, 0.58], "Ga89": [0.0, -0.08, -2.14], "Ga118": [-1.99, -0.62, 0.56], "Ga120": [0.53, 2.09, 0.89], "N133": [-1.74, -0.52, 2.41], "N123": [1.35, -1.26, 2.45], "N75": [0.42, 1.71, -2.56], "N105": [-0.89, 2.99, 0.03], "Ga149": [0.0, 0.0, 3.13], "N73": [-1.79, -0.57, -2.55], "N63": [1.34, -1.37, -2.53], "N97": [2.22, 2.28, 0.06], "N96": [3.1, -0.81, -0.11], "N102": [-3.17, 0.73, -0.04], "N103": [0.88, -3.14, -0.07], "N101": [-2.29, -2.39, -0.06], "N135": [0.46, 1.88, 2.79]}}, "change of HSE06's formation energy in a cell of twice the area, eV": 0.02}, {"charge": "+1", "formation_energy_eV": {"HSE06": 0.81, "HISS": 0.77, "r²SCAN": 1.57}, "in_HSE06": {"net_spin_moment_mu_B": 0, "atoms": [{"atom": "Ga89", "bonds_angstrom": {"N75": 1.944, "N73": 1.944, "N63": 1.955}, "bond_angles_degrees": [108.0, 109.7, 110.7], "iao_charge": 0.64, "iao_charge_in_the_clean_stack": 0.85}, {"atom": "Ga108", "bonds_angstrom": {"N133": 1.901, "N102": 1.934, "N101": 1.938}, "bond_angles_degrees": [106.3, 109.0, 111.4], "iao_charge": 0.69, "iao_charge_in_the_clean_stack": 0.85}, {"atom": "Ga118", "bonds_angstrom": {"N123": 1.92, "N96": 1.931, "N103": 1.947}, "bond_angles_degrees": [107.3, 109.5, 111.2], "iao_charge": 0.67, "iao_charge_in_the_clean_stack": 0.85}, {"atom": "Ga120", "bonds_angstrom": {"N105": 1.902, "N97": 1.904, "N135": 1.941}, "bond_angles_degrees": [114.2, 115.4, 116.1], "iao_charge": 0.8, "iao_charge_in_the_clean_stack": 0.85}, {"atom": "N96", "bonds_angstrom": {"Al81": 1.895, "Ga118": 1.931, "Ga111": 1.955, "Ga110": 1.977}, "bond_angles_degrees": [107.0, 108.4, 108.8, 109.4, 110.4, 112.7], "iao_charge": -0.9, "iao_charge_in_the_clean_stack": -0.91}, {"atom": "N101", "bonds_angstrom": {"Al113": 1.909, "Ga108": 1.938, "Ga86": 1.94, "Ga115": 1.943}, "bond_angles_degrees": [106.7, 107.0, 109.1, 110.2, 111.4, 112.2], "iao_charge": -0.9, "iao_charge_in_the_clean_stack": -0.91}, {"atom": "N102", "bonds_angstrom": {"Al116": 1.914, "Ga108": 1.934, "Ga87": 1.95, "Ga119": 1.956}, "bond_angles_degrees": [106.4, 108.0, 109.1, 110.7, 110.9, 111.6], "iao_charge": -0.9, "iao_charge_in_the_clean_stack": -0.91}, {"atom": "N103", "bonds_angstrom": {"Al88": 1.898, "Ga118": 1.947, "Ga115": 1.953, "Ga107": 1.988}, "bond_angles_degrees": [107.4, 108.0, 109.4, 110.3, 110.4, 111.3], "iao_charge": -0.9, "iao_charge_in_the_clean_stack": -0.91}], "distances_across_the_defect_angstrom": {"Ga89–Ga118": 3.0, "Ga89–Ga108": 3.03, "Ga108–Ga118": 3.21, "Ga118–Ga120": 3.41, "Ga89–Ga120": 3.45, "Ga108–Ga120": 3.47}, "new_bonds_angstrom": {"N96–Ga118": 1.93, "N101–Ga108": 1.94, "N102–Ga108": 1.93, "N103–Ga118": 1.95, "Ga108–N133": 1.9, "Ga118–N123": 1.92}, "broken_bonds_angstrom": {"N96–Ga108": 4.92, "N101–Ga118": 3.79, "N102–Ga118": 4.93, "N103–Ga108": 3.74, "Ga108–N123": 3.74, "Ga118–N133": 3.68}, "largest_move_of_a_host_atom_angstrom": {"within 5 Å": 3.22, "beyond": 0.03}, "localised_orbitals": [{"eV": 3.48, "spin": "both", "filling": 0.0, "share_on_the_near_atoms": 0.74, "largest_shares": {"Ga120": 0.28, "Ga89": 0.08, "N135": 0.07, "Ga108": 0.06}}, {"eV": 3.95, "spin": "both", "filling": 0.0, "share_on_the_near_atoms": 0.77, "largest_shares": {"Ga108": 0.21, "Ga118": 0.18, "Ga89": 0.07, "N102": 0.06}}, {"eV": 4.16, "spin": "both", "filling": 0.0, "share_on_the_near_atoms": 0.39, "largest_shares": {"Ga89": 0.09, "Ga118": 0.08, "N75": 0.04, "Ga108": 0.03}}], "included_correction_for_periodic_images_eV": 0.11, "near_atoms_angstrom": {"Ga89": [-0.01, -0.09, -1.88], "Ga118": [1.32, -1.32, 0.51], "Ga108": [-1.8, -0.58, 0.51], "Ga120": [0.51, 1.98, 0.83], "N133": [-1.74, -0.52, 2.4], "N123": [1.34, -1.24, 2.43], "N75": [0.42, 1.69, -2.53], "N105": [-0.89, 2.99, 0.03], "Ga149": [-0.01, 0.0, 3.13], "N73": [-1.77, -0.57, -2.54], "N63": [1.33, -1.37, -2.51], "N96": [3.08, -0.8, -0.1], "N97": [2.22, 2.28, 0.06], "N102": [-3.14, 0.71, -0.03], "N103": [0.88, -3.12, -0.06], "N101": [-2.28, -2.37, -0.05], "N135": [0.46, 1.87, 2.77], "Ga119": [-2.68, 2.5, 0.63], "Ga111": [3.54, 0.94, 0.65], "Ga115": [-0.91, -3.61, 0.55], "Al81": [3.09, -0.82, -1.99], "Ga87": [-3.14, 0.73, -1.98], "Al88": [0.87, -3.13, -1.96], "Ga86": [-2.24, -2.38, -1.99], "Ga110": [4.39, -2.1, 0.62], "Al116": [-4.88, 0.17, 0.55], "Ga107": [2.22, -4.4, 0.66], "Al113": [-4.01, -2.88, 0.58]}}, "change of HSE06's formation energy in a cell of twice the area, eV": 0.0}, {"charge": "0", "formation_energy_eV": {"HSE06": 3.83, "HISS": 4.33, "r²SCAN": 3.92}, "in_HSE06": {"net_spin_moment_mu_B": 1, "atoms": [{"atom": "Ga89", "bonds_angstrom": {"N73": 1.958, "N63": 1.979, "N75": 1.979, "Ga118": 2.859}, "bond_angles_degrees": [75.4, 105.8, 106.9, 110.9, 123.9, 126.2], "iao_charge": 0.6, "iao_charge_in_the_clean_stack": 0.85}, {"atom": "Ga108", "bonds_angstrom": {"N123": 1.926, "N96": 1.945, "N103": 1.994}, "bond_angles_degrees": [106.7, 107.1, 107.6], "iao_charge": 0.67, "iao_charge_in_the_clean_stack": 0.85}, {"atom": "Ga118", "bonds_angstrom": {"N133": 1.932, "N102": 1.957, "N101": 1.96, "Ga89": 2.859}, "bond_angles_degrees": [96.3, 96.7, 103.1, 107.3, 110.3, 141.2], "iao_charge": 0.65, "iao_charge_in_the_clean_stack": 0.85}, {"atom": "Ga120", "bonds_angstrom": {"N97": 1.963, "N105": 1.983, "N135": 2.026}, "bond_angles_degrees": [107.8, 109.5, 113.8], "iao_charge": 0.57, "iao_charge_in_the_clean_stack": 0.85}], "distances_across_the_defect_angstrom": {"Ga89–Ga118": 2.86, "Ga89–Ga108": 2.93, "Ga108–Ga118": 3.09, "Ga108–Ga120": 3.12, "Ga118–Ga120": 3.33, "Ga89–Ga120": 3.35}, "largest_move_of_a_host_atom_angstrom": {"within 5 Å": 0.16, "beyond": 0.08}, "hirshfeld_spins": {"Ga120": 0.29, "Ga89": 0.09, "Ga118": 0.09, "N135": 0.07}, "hyperfine_couplings_MHz": [{"atom": "Ga120", "isotope": "Ga-69", "isotropic": 2039.2, "principal_values": [1966.3, 1970.2, 2181.3]}, {"atom": "Ga89", "isotope": "Ga-69", "isotropic": 514.0, "principal_values": [489.6, 493.4, 559.1]}, {"atom": "Ga118", "isotope": "Ga-69", "isotropic": 433.3, "principal_values": [413.9, 414.1, 472.0]}, {"atom": "Ga108", "isotope": "Ga-69", "isotropic": -122.0, "principal_values": [-138.2, -126.4, -101.4]}], "localised_orbitals": [{"eV": -0.07, "spin": "up", "filling": 1.0, "share_on_the_near_atoms": 0.42, "largest_shares": {"Ga89": 0.06, "Ga108": 0.06, "Ga118": 0.06, "N173": 0.05}}, {"eV": 2.57, "spin": "up", "filling": 1.0, "share_on_the_near_atoms": 0.84, "largest_shares": {"Ga120": 0.27, "Ga89": 0.1, "Ga118": 0.09, "N135": 0.07}}, {"eV": 3.88, "spin": "down", "filling": 0.0, "share_on_the_near_atoms": 0.75, "largest_shares": {"Ga120": 0.23, "Ga89": 0.09, "Ga118": 0.08, "Ga108": 0.07}}, {"eV": 4.26, "spin": "up", "filling": 0.0, "share_on_the_near_atoms": 0.77, "largest_shares": {"Ga108": 0.2, "Ga118": 0.14, "Ga89": 0.07, "Ga120": 0.07}}, {"eV": 4.41, "spin": "down", "filling": 0.0, "share_on_the_near_atoms": 0.73, "largest_shares": {"Ga108": 0.19, "Ga118": 0.14, "Ga89": 0.06, "Ga120": 0.06}}], "included_correction_for_periodic_images_eV": 0.0, "near_atoms_angstrom": {"Ga89": [-0.07, -0.14, -1.84], "Ga108": [1.28, -1.22, 0.53], "Ga118": [-1.74, -0.59, 0.44], "Ga120": [0.55, 1.8, 0.83], "N133": [-1.71, -0.51, 2.37], "N75": [0.41, 1.65, -2.51], "N123": [1.35, -1.24, 2.45], "N105": [-0.85, 2.97, 0.05], "Ga149": [0.01, 0.04, 3.12], "N63": [1.33, -1.37, -2.52], "N96": [3.07, -0.79, -0.1], "N102": [-3.13, 0.7, -0.04], "N103": [0.88, -3.09, -0.05], "N73": [-1.82, -0.59, -2.59], "N97": [2.27, 2.33, 0.06], "N101": [-2.3, -2.4, -0.06], "N135": [0.49, 1.92, 2.85]}}, "change of HSE06's formation energy in a cell of twice the area, eV": 0.01}, {"charge": "−1", "formation_energy_eV": {"HSE06": 7.11, "HISS": 8.16, "r²SCAN": 6.61}, "in_HSE06": {"net_spin_moment_mu_B": 0, "atoms": [{"atom": "Ga89", "bonds_angstrom": {"N73": 1.978, "N75": 2.023, "N63": 2.025, "Ga118": 2.64}, "bond_angles_degrees": [79.7, 100.3, 107.0, 110.1, 126.6, 127.7], "iao_charge": 0.53, "iao_charge_in_the_clean_stack": 0.85}, {"atom": "Ga108", "bonds_angstrom": {"N123": 1.934, "N96": 1.963, "N103": 2.141, "Ga120": 2.73}, "bond_angles_degrees": [94.0, 98.3, 99.9, 100.6, 109.5, 151.2], "iao_charge": 0.58, "iao_charge_in_the_clean_stack": 0.85}, {"atom": "Ga118", "bonds_angstrom": {"N102": 1.982, "N133": 1.989, "N101": 1.99, "Ga89": 2.64}, "bond_angles_degrees": [99.5, 99.6, 100.2, 103.8, 109.9, 142.0], "iao_charge": 0.56, "iao_charge_in_the_clean_stack": 0.85}, {"atom": "Ga120", "bonds_angstrom": {"N97": 1.983, "N105": 2.066, "N135": 2.081, "Ga108": 2.73}, "bond_angles_degrees": [96.7, 102.5, 103.1, 103.5, 113.0, 137.6], "iao_charge": 0.49, "iao_charge_in_the_clean_stack": 0.85}], "distances_across_the_defect_angstrom": {"Ga89–Ga118": 2.64, "Ga108–Ga120": 2.73, "Ga89–Ga108": 2.96, "Ga108–Ga118": 3.06, "Ga118–Ga120": 3.27, "Ga89–Ga120": 3.27}, "new_bonds_angstrom": {"Ga89–Ga118": 2.64, "Ga108–Ga120": 2.73}, "largest_move_of_a_host_atom_angstrom": {"within 5 Å": 0.32, "beyond": 0.14}, "localised_orbitals": [{"eV": 2.74, "spin": "both", "filling": 1.0, "share_on_the_near_atoms": 0.85, "largest_shares": {"Ga120": 0.18, "Ga89": 0.12, "Ga118": 0.12, "Ga108": 0.1}}, {"eV": 4.87, "spin": "both", "filling": 0.0, "share_on_the_near_atoms": 0.62, "largest_shares": {"Ga108": 0.14, "Ga120": 0.09, "Ga118": 0.08, "Ga89": 0.06}}], "included_correction_for_periodic_images_eV": 0.1, "near_atoms_angstrom": {"Ga108": [1.32, -1.0, 0.62], "Ga89": [-0.18, -0.16, -1.79], "Ga118": [-1.7, -0.58, 0.33], "Ga120": [0.64, 1.64, 0.82], "N133": [-1.68, -0.51, 2.32], "N105": [-0.8, 2.91, 0.07], "N75": [0.4, 1.64, -2.51], "Ga149": [0.04, 0.03, 3.12], "N63": [1.3, -1.34, -2.51], "N103": [0.89, -3.0, -0.02], "N123": [1.39, -1.27, 2.53], "N96": [3.13, -0.78, -0.09], "N102": [-3.16, 0.71, -0.05], "N97": [2.32, 2.36, 0.05], "N73": [-1.9, -0.6, -2.67], "N101": [-2.31, -2.43, -0.07], "N135": [0.51, 1.91, 2.88]}}, "change of HSE06's formation energy in a cell of twice the area, eV": 0.02, "higher_forms_without_the_electronic_search": {"r²SCAN": [{"eV_higher": 0.24, "net_spin_moment_mu_B": 0, "new_bonds_angstrom": {"Ga89–Ga108": 2.62, "Ga118–Ga120": 2.75}}]}}], "charges_tried_and_not_held": {"HSE06": {"−2": "the charge or a change of bonds went elsewhere in the stack"}, "r²SCAN": {"−4": "the charge or a change of bonds went elsewhere in the stack"}}, "agreement_of_the_functionals": {"formation_energies_of_one_sign": "3 of 5"}, "run_times": ["r²SCAN relaxation in our DFT code, 29 runs (291 to 292 atoms): 58 to 1,331 s each on 16 vCPUs (AMD EPYC, AMD EPYC 9755, Intel Xeon).", "search of the defect's forms with the learned potential PET-MAD, 2 runs (291 atoms): 504 to 520 s each on 16 vCPUs (AMD EPYC).", "r²SCAN single point with a search for lower states in our DFT code, 6 runs (291 to 292 atoms): 137 to 1,064 s each on 16 vCPUs (AMD EPYC, AMD EPYC 9755, Intel Xeon, Intel Xeon Platinum 8259CL).", "r²SCAN rough single points on the proposed forms in our DFT code, 8 runs (291 atoms): 102 to 210 s each on 16 vCPUs (AMD EPYC, AMD EPYC 9755).", "relaxations with a learned potential, and not DFT, 10 runs (291 atoms): 6 to 13 s each on one shared H100.", "HSE06 relaxation in our DFT code (292 atoms): 342 s on 16 vCPUs (AMD EPYC).", "HSE06 single point with a search for lower states in our DFT code (292 atoms): 37 s on one H200.", "HSE06 relaxation in our DFT code, 11 runs (291 to 583 atoms): 16 to 91 s each on one H100.", "HSE06 relaxation in our DFT code, 2 runs (291 atoms): 1,040 to 1,756 s each on 32 vCPUs (Intel Xeon).", "HSE06 single point with a search for lower states in our DFT code, 11 runs (291 atoms): 671 to 2,208 s each on 32 vCPUs (AMD EPYC, AMD EPYC 9755, Intel Xeon).", "HISS single point with a search for lower states in our DFT code, 5 runs (291 atoms): 696 to 1,662 s each on 32 vCPUs (AMD EPYC, Intel Xeon).", "HISS single point with a search for lower states in our DFT code (292 atoms): 59 s on one H200.", "TASK single point with a search for lower states in our DFT code, 6 runs (291 to 292 atoms): 134 to 829 s each on 16 vCPUs (AMD EPYC, AMD EPYC 9755, Intel Xeon, Intel Xeon 6975P-C).", "HSE06 relaxation in our DFT code (584 atoms): 32 s on one H200."]}